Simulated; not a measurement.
{"formula": "LaIrZnGe2", "space_group": "I-4m2", "property": "optical response and colour of a metal", "method": {"name": "r²SCAN", "program": "dft", "known_error": "In our tests on 21 metals, its reflectance near 633 nm missed the measured one by 4 percentage points in the median, but by 19 to 28 in copper, TiN and AuAl₂, and in an earlier test by 38 in VN."}, "notes": ["The spectrum is that of independent particles, without local fields or spin–orbit coupling. The free electrons' damping isn't calculated, but taken as 0.1 eV. The transitions between bands are smeared by 0.1 eV, and their lifetimes, which would smooth peaks and dips, are left out.", "A reflectance is a flat surface's at normal incidence, and the colour is that of its mirror reflection in daylight. They and ε are means over polarisations. The film is free-standing and has that mean ε, and the sunlight is AM1.5G. The sphere is far smaller than the wavelength, and a value for a range is a mean over photon energy.", "r²SCAN misplaces the f levels of La, so the transitions from or to them are unreliable.", "The lowest plasmon is taken as the first energy at which ε₁ rises through zero with an ε₂ under 2, or under 5 if that zero is sharp. The strongest peak of energy loss can lie far higher. Over 8 eV ε₁ often grazes zero, so the plasmon can be many eV wide, and another zero could have counted. Its energy hasn't been tested against measurement."], "values": {"unscreened_plasma_energy_of_free_electrons_eV": 3.22, "least_unscreened_plasma_energy_over_polarisations_eV": 3.05, "polarisation_of_plasmon_and_onset": "along c", "lowest_plasmon_eV": 15.23, "interband_onset_eV": null, "reflectance_percent": {"450 nm": 50, "550 nm": 50, "633 nm": 50, "650 nm": 51}, "permittivity_at_633_nm": {"ε1": 3.4, "ε2": 19}, "interband_ε2": {"0.5 eV": 50, "0.75 eV": 38, "1 eV": 34, "1.25 eV": 23, "1.5 eV": 23, "2 eV": 19, "3 eV": 11, "5 eV": 11}, "colour_CIELAB": {"L*": 76, "a*": 0, "b*": 1, "C*": 1}, "sunlight_absorbed_by_an_opaque_piece_percent": 47, "daylight_through_a_10_nm_film_percent": 24, "width_of_hyperbolic_range_eV": 0.0, "absorption_of_a_small_sphere_in_water_um2_per_um3": {"400 to 700 nm": 16, "700 to 1350 nm": 5.4}, "mean_interband_ε2_from_800_to_2500_nm": 32}, "structure": {"cell": {"a": 4.197, "c": 10.77}, "sites": [["La", "2a", 0, 0, 0], ["Ir", "2c", 0, 0.5, 0.25], ["Zn", "2d", 0, 0.5, 0.75], ["Ge", "4e", 0, 0, 0.3785]], "relaxed_in": "r²SCAN", "starting_structure": "a calculated one from the Alexandria database"}, "ground_state": {"method": "r²SCAN", "program": "dft", "energy_above_hull_meV_per_atom": 102, "magnetic_order": "none"}, "notes_on_the_results": {"notes": ["The free electrons' plasma energy is 3.22 eV (3.1 across c and 3.5 along c). The plasmon is given for light polarised along c, where the crystal conducts best. That polarisation's ε₁ first rises through zero at 0.43 eV, but with an ε₂ of 64 that is too damped to count as a plasmon. The lowest zero that is sharp, or has little loss, is the plasmon at 15.23 eV.", "Up to 8 eV, the mean ε₂ of the transitions between bands has a local peak of 12 at 5.3 eV. For light polarised along c, the ε₂ of the transitions between bands is already over 1 at 0.3 eV, the lowest energy that is looked at, so no onset is given. A clear window, in which it stays under 1 just above the plasmon, is looked for only where the plasmon lies under 5 eV.", "At 633 nm, depending on the polarisation, it reflects 49% across c and 54% along c, a contrast of 5 points.", "The absorption of a small sphere of it in water has no strong, clear peak between 0.5 and 5 eV, but rises to 42 μm² per μm³ by 5 eV. The sphere's plasmon needs ε₁ near −3.5 and a small ε₂.", "From 5.26 eV to 5.87 eV, ε₁ is negative for one polarisation and positive for another, and that is the widest of several such stretches. But to count as hyperbolic it has to be larger in size than ε₂ in both, and no such range is 0.05 eV wide. Within that stretch it comes nearest at 5.29 eV, where ε is 0.78 + 11i across c and −1.1 + 15i along c.", "The remaining notes are on the crystal's structure and ground state.", "The crystal lies 102 meV per atom above another structure of this formula, one from our own calculations in space group P4/nmm."]}, "run_times": {"this_property": ["r²SCAN single point with independent-particle optics (5 atoms, 800 k-points, 400-point k-mesh for the optics, 81 bands, k·p interpolation between the k-points): 43 s on 4 vCPUs (AMD EPYC)."]}}